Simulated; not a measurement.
{"step": "SiF3N(CH3)2* → SiF2N(CH3)2* + F*", "face": "C54-TiSi₂(111)", "about": "Part of a network of reactions for the thermal atomic layer deposition of TiSi2 on itself. The slab was cut from the crystal at rev-vdW-DF2's lattice (a = 4.805, b = 8.267, c = 8.541 Å), and is 6.9 Å thick, with its lowest 42% of atoms held and Si outermost. In rev-vdW-DF2 it had the lowest surface energy of 26 endings of 9 low-index faces that aren't polar, each in its smallest cell, at chemical potentials midway between those of the film's equilibria with its two neighbouring solids. In rev-vdW-DF2's tests of this slab with Cl, CO and an adatom, a finer k-mesh than the energies' moved an energy of adsorption by up to 0.01 eV (1.1%), a wider cell (where the site was the same) by 0.006 eV (0.5%), and more held layers by 0.04 eV (3.5%), where the percentages are of those energies' mean size. The film is taken to be this form of the crystal, though it may grow in another, or be amorphous.", "method": "Plane-wave PAW DFT in our DFT code. rev-vdW-DF2 made the structures and vibrations, from starts that learned potentials proposed, and r²SCAN+rVV10, optB88-vdW and RPBE are single points on those structures. optB88-vdW is close kin to rev-vdW-DF2, so their agreement shows little, and RPBE has no dispersion, so it binds large fragments too weakly. A star marks what is adsorbed. Each fragment is alone in its cell on a clean face, where a film that grows is crowded and rough. Energies are electronic, with no zero-point energy unless they say so. The slab is Ti24Si48, with its lowest 30 atoms held, in a cell of 1.36 nm² by 25 Å, with a dipole correction. Its k-mesh is 2×2 shifted for structures and 3×3 for energies, which are extrapolated from a Gaussian smearing of 0.2 eV. Each energy had a search for lower electronic states. rev-vdW-DF2's also tested for a magnet, and the other methods have spin only where it found one. Wavenumbers are with the slab held still, so by the reduced mass the stretch of a bond to one of its atoms is too low, by up to about half where that atom is much the lighter. Reactants and products are each at their lowest found, and apart, from runs that aren't among those timed here. For a metal complex that any cycle doses, a whole silane, H2, O2, O3 and N2O, that is only among the forms in which it lands from the gas. Free molecules and solids were relaxed in rev-vdW-DF2 too, in cells and meshes of their own, and each method has one cutoff for them and the slab. Atoms count as bonded within 1.22 times the sum of their covalent radii plus 0.1 Å, and hollows of different stacking aren't told apart.", "search": "The learned potential PET-MAD began 18 scans and 40 guesses with the bonds half made, and refined the lowest, which it also tried at 24 other places. Another learned potential climbed from 32 copies of the lowest tops. DFT tried 4 of the lowest paths, and a lower one may exist. Moves between sites and conformers are taken to be faster than the step. One calculator jumped between all these structures, which is the likely cause of any warning on its trajectory's energy.", "known_errors": ["Against 15 barriers of small molecules on Ru, Rh, Ir and NiAl, derived from measurements (three are those of functionals that match molecular beams, one of them RPBE), the mean absolute error was 0.41 eV (46% of the mean size) in rev-vdW-DF2, 0.50 (55%) in r²SCAN+rVV10, 0.35 (39%) in optB88-vdW and 0.16 (18%) in RPBE. On average rev-vdW-DF2 put the 7 from the gas 0.56 eV (77%) too low, the 5 splittings on the surface 0.29 eV (31%) too low and the 3 recombinations 0.28 eV (22%) too high. In rev-vdW-DF2, 29 differences between them of over 0.2 eV (0.87 on average) were 58% off, and 86% had the right sign. So rev-vdW-DF2 missed our pass mark (0.2 eV and 25%, with differences under 50% off and 85% right in sign). RPBE met it. Trends between faces are barely tested. No measured case had a halogen, a precursor or a large ligand, or was on Mo or a silicide.", "A random 162 steps were searched again on PET-MAD alone, about three times as hard and from another seed. In rev-vdW-DF2 its top was over 0.1 eV lower (about 14% of a typical barrier) in 24, and that much higher in 11. Only 10 of the lower ones were converged saddles that lead to the products, and those were at most 0.5 eV lower.", "As a test of the program alone, VASP made r²SCAN+rVV10 single points on the same structures for 1099 steps of smaller fragments without spin. Its barriers differed from our DFT code's by a mean 0.004 eV (0.6% of their mean size), and by at most 0.03."], "outcome": "The top is a saddle that was converged on DFT's forces, with a negative curvature along its mode. DFT relaxations from its two sides gave the structures before and after it. Those could stop at 0.05 eV/Å, so either may be a shelf and no true minimum. The saddle's mode hardly changes the reacting Si–F distance, so it's mainly another motion, such as a turn, a slide or an approach to the slab.", "top_above_the_reactants_eV": {"rev-vdW-DF2": 0.73, "r²SCAN+rVV10": 0.84, "optB88-vdW": 0.79, "RPBE": 1.09, "range": "0.36 eV, 42% of their mean size (0.11 eV without RPBE)"}, "top_above_the_free_molecule_eV": {"rev-vdW-DF2": 0.22, "r²SCAN+rVV10": 0.29, "optB88-vdW": 0.17, "RPBE": 1.31, "range": "1.14 eV, 229% of their mean size (0.12 eV without RPBE)", "signs": "agree"}, "reaction_energy_eV": {"rev-vdW-DF2": -0.39, "r²SCAN+rVV10": -0.27, "optB88-vdW": -0.3, "RPBE": -0.19, "range": "0.20 eV, 70% of their mean size (0.12 eV without RPBE)", "signs": "agree"}, "rates": {"about": "By transition-state theory, at kT/h over the highest in free energy of the top and the two sides, with no tunnelling, diffusion or count of equivalent paths. Where two fragments meet, a constant is per site, and is to be multiplied by both coverages. The adsorbate's atoms vibrate harmonically on a rigid slab, with imaginary modes and those under 50 cm⁻¹ raised to that, which understates the entropy of what is loosely bound.", "°C": [200, 300, 400], "forward": {"rev-vdW-DF2_zero_point_change_to_the_top_eV": -0.01, "rev-vdW-DF2_prefactor_over_the_top_at_300_°C_per_s": "1.1e+11", "log10_rate_constant_per_s": {"rev-vdW-DF2": [3.4, 4.8, 5.7], "r²SCAN+rVV10": [2.3, 3.8, 4.9], "optB88-vdW": [2.8, 4.2, 5.2], "RPBE": [-0.4, 1.6, 3.0], "range": [3.8, 3.2, 2.7], "range_without_RPBE": [1.1, 1.0, 0.8]}}, "backward": {"rev-vdW-DF2_zero_point_change_to_the_top_eV": 0.01, "rev-vdW-DF2_prefactor_over_the_top_at_300_°C_per_s": "2.0e+12", "log10_rate_constant_per_s": {"rev-vdW-DF2": [0.3, 2.4, 3.9], "r²SCAN+rVV10": [0.3, 2.4, 3.9], "optB88-vdW": [0.6, 2.6, 4.0], "RPBE": [-1.5, 0.9, 2.6], "range": [2.1, 1.7, 1.4], "range_without_RPBE": [0.3, 0.2, 0.1]}}, "from_the_gas": {"about": "Of an ideal gas that is trapped at every collision, and then either leaves or takes this step, on 15 sites a nm².", "collisions_per_site_and_s_at_10_Pa": [7100.0, 6500.0, 6000.0], "log10_chance_per_collision": {"rev-vdW-DF2": [-8.4, -7.8, -7.4], "r²SCAN+rVV10": [-9.2, -8.5, -8.0], "optB88-vdW": [-7.9, -7.4, -7.1], "RPBE": [-20.1, -17.5, -15.6], "range": [12.2, 10.1, 8.5], "range_without_RPBE": [1.3, 1.1, 0.9]}}}, "in_rev-vdW-DF2": {"apart": {"SiF3N(CH3)2*": "no bond to the slab", "SiF2N(CH3)2*": "N to 1 Si; Si to 1 Si and 1 Ti", "F*": "F to 1 Si"}, "along_the_path": {"before": {"eV_against_the_top_on_the_structures_mesh": -0.73, "parting_Si10–F11_Å": 1.58, "bonded": "no bond to the slab"}, "top": {"eV_against_the_top_on_the_structures_mesh": 0.0, "parting_Si10–F11_Å": 1.68, "bonded": "N to 1 Si; Si to 1 Si and 1 Ti"}, "after": {"eV_against_the_top_on_the_structures_mesh": -0.61, "parting_Si10–F11_Å": 3.0, "bonded": "N to 1 Si; Si to 1 Si and 1 Ti; F to 1 Si"}}, "at_the_top": {"bonds_to_the_slab_Å": {"N5–Si(s)": [1.98], "Si10–Si(s)": [2.68], "Si10–Ti(s)": [2.93]}, "own_bonds_Å": {"C1–N5": 1.49, "N5–C6": 1.49, "N5–Si10": 1.88, "Si10–F11": 1.68, "Si10–F12": 1.67, "Si10–F13": 1.63}, "bader_charge_e": -0.72, "bader_charges_e": {"C1": 0.29, "N5": -1.51, "C6": 0.29, "Si10": 2.61, "F11": -0.87, "F12": -0.88, "F13": -0.85}, "work_function_eV": {"clean": 4.68, "with_it": 4.72}, "d_band_centre_of_the_bonded_atoms_when_clean_eV": 1.13, "largest_move_of_a_slab_atom_Å": 0.27, "wavenumbers_cm-1": "27i 42 55 75 103 136 171 186 204 219 254 284 318 329 377 416 470 534 551 765 792 883 1014 1077 1107 1149 1215 1388 1414 1425 1435 1443 1456 2933 2940 3003 3006 3048 3054", "structure_Å": "C1 0.00 0.00 2.63; H2 0.26 0.12 3.70; H3 0.91 -0.21 2.06; H4 -0.70 -0.84 2.52; N5 -0.65 1.24 2.14; C6 -1.93 1.46 2.86; H7 -2.58 0.58 2.71; H8 -1.72 1.60 3.93; H9 -2.43 2.35 2.47; Si10 0.45 2.75 1.95; F11 1.90 1.90 1.83; F12 -0.79 3.85 1.83; F13 0.83 3.25 3.45; Si(s) -0.88 1.25 0.17; Ti(s) 0.60 3.03 -0.97"}}, "notes": ["SiF3N(CH3)2* is taken as it lands from the gas, with no full bond from its Si to the slab. A form with one may be much lower, and may be the one in which it lands on another face.", "In RPBE the reactant lies above the free molecule at this structure, so that method's rates here mean little."], "run_times": ["a search for a fragment's poses with the learned potential PET-MAD (85 atoms): 740 s on 16 vCPUs (AMD EPYC).", "a search for a step's saddles with the learned potential PET-MAD, 2 runs (85 atoms): 938 to 2,161 s each on 16 vCPUs (AMD EPYC).", "rev-vdW-DF2 search for a saddle and its ends in our DFT code, with the learned potential PET-MAD choosing the steps, 3 runs (85 atoms): 544 to 2,984 s each on 16 vCPUs (AMD EPYC).", "rev-vdW-DF2 relaxation of a slab in our DFT code (72 atoms): 25 s on 16 vCPUs (AMD EPYC).", "rev-vdW-DF2 single point on a slab in our DFT code, with a search for lower electronic states, 3 runs (72 to 85 atoms): 14 to 342 s each on 16 vCPUs (AMD EPYC, Intel Xeon).", "r²SCAN+rVV10 single point on a slab in our DFT code, with a search for lower electronic states, 2 runs (72 to 85 atoms): 85 to 374 s each on 16 vCPUs (AMD EPYC, Intel Xeon).", "optB88-vdW single point on a slab in our DFT code, with a search for lower electronic states, 2 runs (72 to 85 atoms): 27 to 54 s each on 16 vCPUs (AMD EPYC, Intel Xeon).", "RPBE single point on a slab in our DFT code, with a search for lower electronic states, 2 runs (72 to 85 atoms): 19 to 34 s each on 16 vCPUs (AMD EPYC).", "searches for saddles and their ends with a learned potential, and not DFT (85 atoms): 7 s on one shared H100.", "rev-vdW-DF2 force constants of an adsorbate by finite differences in our DFT code, 3 runs (85 atoms): 417 to 815 s each on 16 vCPUs (Intel Xeon)."]}